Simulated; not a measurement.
{"formula": "Pd3Bi2Se2", "space_group": "I2_13", "property": "orbital make-up of the electronic states", "method": {"name": "r²SCAN, with Löwdin's projections of the states", "program": "our DFT code", "known_error": "In our tests on 61 crystals, our DFT code and VASP agreed within 0.05 eV on a centre and 1 point on a share nine times in ten, but another choice of orbitals often changes a share by 10 to 60% of itself, and typically moves a centre by 0.1 eV, or by 0.3 for an early metal's d and 0.7 for a metal's p."}, "notes": ["Our DFT code projects the states on free atoms' orbitals, made orthogonal by Löwdin's method, and our own script averages over energy, so counts and shares are approximate.", "A shell's centre is the mean energy of the middle 80% of its filled states, over all its element's atoms, and its marks are the means around their 10% and 90% points. Its count includes its share of the bonds, so a formally empty shell has one too.", "Energies are from the Fermi level, and states are counted down to −12 eV, or −17 for Bi 6s, Bi 6p and Se 4p. A shell may have gaps between its marks, so its centre is a mean and needn't be a level. Weight in a distant band can pull a mark far out, and the centre too.", "Densities of states are of both spins, and are converged to about 5%, except beside narrow peaks and in dips. Those at the Fermi level are averaged over about 0.1 eV, so beside a steep edge they take in its tail.", "The rest of the states lies in shells that aren't named, such as most elements' outer s, or in no orbital, as between the atoms. Most metals' empty p shells aren't projected on, so their neighbours' counts and shares take in part of that weight.", "These states are calculated without spin–orbit coupling, which would split Bi 6p and Se 4p."], "values": {"filled_shells": {"Pd 4d": {"electrons_per_atom": 9.2, "centre_eV": -3.33, "lower_mark_eV": -5.1, "upper_mark_eV": -1.7}, "Bi 6s": {"electrons_per_atom": 1.9, "centre_eV": -11.16, "lower_mark_eV": -11.8, "upper_mark_eV": -5.1}, "Bi 6p": {"electrons_per_atom": 2.9, "centre_eV": -3.36, "lower_mark_eV": -5.7, "upper_mark_eV": -0.6}, "Se 4p": {"electrons_per_atom": 4.4, "centre_eV": -3.62, "lower_mark_eV": -5.8, "upper_mark_eV": -1.0}}, "states_at_the_fermi_level_per_eV_per_atom": 0.25, "mean_states_per_eV_per_atom_in_ranges_from_the_fermi_level": {"−1.5 to 0 eV": 0.49, "−0.3 to 0 eV": 0.32, "0 to 0.3 eV": 0.22, "0 to 1.5 eV": 0.47}, "shares_at_the_fermi_level_percent": {"Bi 6p": 48, "Pd 4d": 22, "Se 4p": 20, "Bi 6s": 2, "the rest": 8}, "states_at_the_fermi_level_per_eV_per_atom_of_its_element": {"Pd 4d": 0.13, "Bi 6s": 0.021, "Bi 6p": 0.42, "Se 4p": 0.18}}, "structure": {"cell": {"a": 8.517}, "sites": [["Pd", "12b", 0.2835, 0, 0.25], ["Bi", "8a", 0.015, 0.015, 0.015], ["Se", "8a", 0.2858, 0.2858, 0.2858]], "relaxed_in": "r²SCAN", "starting_structure": "a calculated one from the Alexandria database"}, "ground_state": {"method": "r²SCAN", "program": "our DFT code", "energy_above_hull_meV_per_atom": 4, "magnetic_order": "none"}, "notes_on_the_results": {"notes": ["Within 1.5 eV of the Fermi level the density of states, per eV and atom and averaged over about 0.1 eV, is highest (0.98) at the lower end of that range. Within 1.5 eV of the Fermi level it is lowest (0.20) at +0.25 eV."]}, "run_times": {"this_property": ["Our DFT code, r²SCAN single point with density of states (14 atoms, 6×6×6 k-mesh, 11×11×11 k-mesh for the density of states): 25 s on 16 vCPUs (AMD EPYC)."]}}